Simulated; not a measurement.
{"formula": "HoPd2Sn", "space_group": "Fm-3m", "property": "surface energy and work function", "of": {"face": "(1 1 1)", "termination": "half a plane of Sn, with Pd at 0.97 Å beneath it as cut"}, "method": {"name": "r²SCAN on a slab", "program": "our DFT code", "known_error": "In our r²SCAN tests, work functions were 0.2 eV too low on average and up to 0.7 (37 faces of 16 crystals), and five elements' mean surface energies within 21% of measurement; compounds' are untested."}, "notes": ["The surface stress is rough: in our test on one face of a metal, it went from 0.8 to 1.9 N/m with the mesh and the thickness.", "The cut leaves half of one plane on each side, and a face that ends in a whole plane can have very different values.", "The cut breaks 20.5 Pd–Sn (2.91 Å), 15.4 Ho–Sn (3.36 Å), 15.4 Pd–Pd (3.36 Å) and 10.2 Ho–Pd (2.91 Å) bonds per nm², for the two new faces together.", "The slab is bare and stoichiometric. A learned potential (PET-OMat) chose its cut and starting positions, from which r²SCAN relaxed it. A reconstruction may have been missed, and no other thickness was tried.", "The values leave out spin–orbit coupling.", "The remaining notes are on the crystal's structure and ground state.", "A real form can lie above another if it is made at high pressure or temperature. DFT can also misrank two forms, as r²SCAN puts rutile above anatase, and hcp Co above bcc.", "Ho is calculated as trivalent, with its 4f electrons held in the core, so their moment and levels are left out. Its PAW file is pslibrary's, regenerated with an added f projector that was set by agreement with VASP.", "The ground state's values with spin–orbit coupling are our DFT code's without it, plus the changes that VASP finds in r²SCAN, since our DFT code can't add it with our PAW files that hold 4f electrons in the core."], "structure": {"cell": {"a": 6.716}, "sites": [["Ho", "4a", 0, 0, 0], ["Pd", "8c", 0.25, 0.25, 0.25], ["Sn", "4b", 0.5, 0.5, 0.5]], "relaxed_in": "r²SCAN", "starting_structure": "a measured one from the Crystallography Open Database", "slab": {"atoms": 32, "thickness_A": 15.5, "surface_cell": {"a": 4.75, "b": 8.23, "gamma": 90.0}}}, "values": {"surface_energy_J_per_m2": 1.29, "work_function_eV": 4.52, "tensile_surface_stress_averaged_over_directions_N_per_m": 1.2, "outer_atoms_move_out_from_slab_middle_A": {"Sn": -0.18}}, "ground_state": {"method": "r²SCAN", "program": "our DFT code", "energy_above_hull_meV_per_atom": 9, "magnetic_order_without_4f_moments": "none"}, "notes_on_the_results": {"notes": ["Another cut of this face gives 1.35 J/m², as the mean of its two sides.", "Another cut of this face gives 1.37 J/m².", "The remaining notes are on the crystal's structure and ground state.", "The crystal lies 9 meV per atom above another structure of this formula, one from Alexandria in space group P6_3/mmc."]}, "run_times": {"this_property": ["The learned potential PET-OMat, first guess at the structure, which DFT may not use (4 atoms): 11 s on 4 vCPUs (AMD EPYC).", "The learned potential PET-OMat, screening and relaxations of candidate slabs, 3 runs (at most 112 atoms): from 35 s (1 face) to 99 s (8 faces) on 16 vCPUs (AMD EPYC), summing to 3.0 min.", "Our DFT code, r²SCAN relaxation in a fixed cell, 6 runs (cell with vacuum): from 11 s (16 atoms, 64 k-points, 5 steps) to 65 s (32 atoms, 40 k-points, 5 steps) on 16 vCPUs (AMD EPYC), summing to 3.8 min.", "Our DFT code, r²SCAN single point, 7 runs: from 26 s (16 atoms, 144 k-points, cell with vacuum) to 62 s (32 atoms, 84 k-points, cell with vacuum) on 16 vCPUs (AMD EPYC), summing to 4.7 min.", "Our DFT code, r²SCAN single point, 3 runs (4 atoms): from 38 s (2,448 k-points) to 81 s (3,024 k-points) on 4 vCPUs (AMD EPYC), summing to 2.8 min.", "Together these used 3.3 vCPU-hours.", "These runs were for 6 cuts of its faces together."]}}